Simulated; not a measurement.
{"formula": "BaPd6Au6", "space_group": "Immm", "property": "optical response and colour of a metal", "method": {"name": "r²SCAN", "program": "dft", "known_error": "In our tests on 21 metals, its reflectance near 633 nm missed the measured one by 4 percentage points in the median, but by 19 to 28 in copper, TiN and AuAl₂, and in an earlier test by 38 in VN."}, "notes": ["The spectrum is that of independent particles, without local fields or spin–orbit coupling. The free electrons' damping isn't calculated, but taken as 0.1 eV. The transitions between bands are smeared by 0.1 eV, and their lifetimes, which would smooth peaks and dips, are left out.", "A reflectance is a flat surface's at normal incidence, and the colour is that of its mirror reflection in daylight. They and ε are means over polarisations. The film is free-standing and has that mean ε, and the sunlight is AM1.5G. The sphere is far smaller than the wavelength, and a value for a range is a mean over photon energy.", "r²SCAN puts the filled d bands of Au too high, so any transitions from them begin too low, in a true metal by some tenths of an eV.", "The lowest plasmon is taken as the first energy at which ε₁ rises through zero with an ε₂ under 2, or under 5 if that zero is sharp."], "values": {"unscreened_plasma_energy_of_free_electrons_eV": 4.21, "least_unscreened_plasma_energy_over_polarisations_eV": 3.94, "polarisation_of_plasmon_and_onset": "along a", "lowest_plasmon_eV": null, "interband_onset_eV": null, "reflectance_percent": {"450 nm": 46, "550 nm": 51, "633 nm": 56, "650 nm": 57}, "permittivity_at_633_nm": {"ε1": -4.9, "ε2": 14}, "interband_ε2": {"0.5 eV": 91, "0.75 eV": 46, "1 eV": 30, "1.25 eV": 22, "1.5 eV": 18, "2 eV": 13, "3 eV": 11, "5 eV": 5.6}, "plasmonic_quality_−ε1/ε2_at_633_nm": 0.35, "colour_CIELAB": {"L*": 77, "a*": 2, "b*": 6, "C*": 6}, "sunlight_absorbed_by_an_opaque_piece_percent": 39, "daylight_through_a_10_nm_film_percent": 34, "width_of_hyperbolic_range_eV": 0.0, "absorption_of_a_small_sphere_in_water_um2_per_um3": {"400 to 700 nm": 21, "700 to 1350 nm": 6.0}, "mean_interband_ε2_from_800_to_2500_nm": 36}, "structure": {"cell": {"a": 5.432, "b": 9.336, "c": 9.346}, "sites": [["Ba", "2a", 0, 0, 0], ["Pd", "4h", 0, 0.2674, 0.5], ["Pd", "8k", 0.25, 0.25, 0.25], ["Au", "4g", 0, 0.3439, 0], ["Au", "4i", 0, 0, 0.3511], ["Au", "4j", 0.5, 0, 0.2196]], "relaxed_in": "r²SCAN", "starting_structure": "a calculated one from the Alexandria database"}, "ground_state": {"method": "r²SCAN", "program": "dft", "energy_above_hull_meV_per_atom": 69, "magnetic_order": "none"}, "notes_on_the_results": {"notes": ["The free electrons' plasma energy is 4.21 eV (4.5 along a, 3.9 along b and 4.2 along c). The plasmon is given for light polarised along a, where the crystal conducts best. That polarisation's ε₁ first rises through zero at 7.27 eV, but with an ε₂ of 2.5 that is too damped to count as a plasmon. With such a loss a zero counts only if its width is under a fifth of its energy, and this one's width is 3.38 eV. That polarisation has no plasmon up to 24 eV.", "For light polarised along a, the ε₂ of the transitions between bands is already over 1 at 0.3 eV, the lowest energy that is looked at, so no onset is given.", "The absorption of a small sphere of it in water has no strong, clear peak between 0.5 and 5 eV, but rises to 86 μm² per μm³ by 5 eV. The sphere's plasmon needs ε₁ near −3.5 and a small ε₂.", "From 7.13 eV to 7.26 eV, ε₁ is negative for one polarisation and positive for another, and that is the widest of several such stretches. But to count as hyperbolic it has to be larger in size than ε₂ in both, and no such range is 0.05 eV wide. Within that stretch it comes nearest at 7.23 eV, where ε is −0.06 + 2.6i along a, −0.03 + 2.8i along b and 0.07 + 3.1i along c."]}, "run_times": {"this_property": ["r²SCAN single point with independent-particle optics (13 atoms, 256 k-points, 128-point k-mesh for the optics, 222 bands, k·p interpolation between the k-points): 4.9 min on 4 vCPUs (Intel Xeon)."]}}